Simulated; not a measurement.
{"step": "O–H → H on another O, sought towards the channel's middle, in a cell of charge +1", "site": "one of the stack's own O atoms", "place": "5.1 Å into the amorphous Al₂O₃ from interface 2, amorphous InGa₃Zn₂O₈ over amorphous Al₂O₃", "stack": "amorphous Al₂O₃ on amorphous InGa₃Zn₂O₈", "series": ["a proton's hop in amorphous Al₂O₃, towards the channel's middle, in a stack of amorphous Al₂O₃ on amorphous InGa₃Zn₂O₈, by its depth at interface 2, amorphous InGa₃Zn₂O₈ over amorphous Al₂O₃"], "model": "The clean cell has 270 atoms and is 11.0 × 11.0 Å in the plane. It repeats 14 Å of amorphous InGa₃Zn₂O₈ and 11 Å of amorphous Al₂O₃, with no vacuum. The periodic stack has 14 Å of amorphous InGa₃Zn₂O₈ and 11 Å of amorphous Al₂O₃, with two abrupt interfaces and no hydrogen. Both glasses were melted and quenched together, with walls to keep their cations from mixing, on the learned potential NEP89, and then annealed on the learned potential PET-MAD, while a restraint kept the layers from polarising along the normal. This one was chosen from 8 that r²SCAN relaxed, by their energies, gaps, built-in fields and odd coordinations. It was quenched as InGaZnO₄, and Ga then replaced half of the In, evenly in depth and on the sites with fewer neighbours. r²SCAN aged it by keeping whichever of 1022 local disturbances lowered it, and relaxed its atoms and its period at a fixed area. The glass rearranged on that replacement, with atoms moving by up to 2.2 Å, so a site may have other neighbours than in the InGaZnO₄ stack. It is one model of many possible local structures.", "method": "Plane-wave PAW DFT in our DFT code, with waves that fade out about a cutoff of 510 eV and end at 561, the one k-point (¼, ¼, ¼) and 0.01 eV of Gaussian smearing. A model of springs sketched routes for this step, with its possible partners and the sides from which they meet. A learned potential followed those, and proposed 3 routes. The meta-GGA r²SCAN took a single point at each one's top, and relaxed the ends of the lowest 1, with all atoms free in a fixed lattice. It ran a climbing-image nudged elastic band of five inner images on 1 of them. The screened hybrid HSE06 then relaxed that route's ends and band again. The values in the double range-separated hybrid HISS are single points on HSE06's structures. A charge's periodic images are removed by this study's own solution of Komsa and Pasquarello's model for layered dielectrics. A band edge is the bulk's in the same functional, lined up by the potential in its layer. Every functional's start, top and end were solved with a search for lower electronic states. This is one step at one site of one model, and another mechanism can be lower. The energies have no vibrations, tunnelling or temperature.", "known_errors": "Against 10 measured activation energies of H₂'s reaction with dangling bonds and of the H's loss, with zero-point terms, HSE06 was 0.35 eV off on average (16% of their size). That missed our marks, but beat predicting no change between like cases. The others' mean misses were: HISS 0.36 eV (17%), r²SCAN 0.39 eV (18%). At the Si and Ge of a channel, its barriers counted from H₂ in the gas were on average 0.33 eV too low (21%), and its energies to free an H atom 0.48 eV too high (18%). Some of the measured barriers count from H₂ dissolved in the oxide, which could move that first error by 0.1 eV (6%) either way. Those are all in Si, SiGe, SiC or SiO₂, and no other material's, passivant's or step's energy was checked. In 162 cases drawn at random, a wider search from another seed found a top over 0.1 eV lower in r²SCAN for 11, by up to 1.05 eV (65% of its barrier). In 124 cases, VASP's r²SCAN barrier on the same structures differed by 0.01 eV on average (0.9%).", "notes": ["The two paths differ in whether Al150–O236 changes, so some of the functionals' spread may come from that."], "conventions": "The reaction energy is the end's less the start's. Each is this route's own local minimum, with the reactants or the products side by side, and their lowest form can lie well under it. Atoms keep their numbers in the clean stack, but for added ones and the site's own H, which follow those, and z runs across the layers. Each near atom is given in one periodic image, so a bond may cross the cell's edge. An IAO charge is an atom's charge in our DFT code's intrinsic atomic orbitals. This thin cell's gap is wider than the bulk's, so it can hold a carrier on atoms that it would leave in a thick layer.", "bonds_in_HSE06": {"broken": ["Al150–O236", "Al167–O200", "O234–H271"], "formed": ["Al184–O200", "O236–H271"]}, "barrier_eV": {"HSE06": 0.51, "HISS": 0.53, "r²SCAN": 0.47}, "reverse_barrier_eV": {"HSE06": 1.79, "HISS": 1.93, "r²SCAN": 1.78}, "reaction_energy_eV": {"HSE06": -1.28, "HISS": -1.39, "r²SCAN": -1.31}, "agreement_of_the_functionals": {"spread_of_the_barrier": "0.06 eV, or 12% of HSE06's barrier", "all_give_the_reaction_energy_one_sign": true}, "paths": {"HSE06": {"distance_along_it_angstrom": [0.0, 0.76, 1.57, 2.08, 2.7, 3.13, 3.72], "uncorrected_energy_eV": [0.0, 0.11, 0.52, -0.4, -0.96, -1.17, -1.28], "lengths_angstrom": {"Al150–O236": [2.25, 2.64, 2.68, 2.67, 2.75, 2.79, 2.87], "Al167–O200": [2.02, 2.41, 2.64, 2.67, 2.67, 2.68, 2.69], "Al184–O200": [2.6, 2.24, 2.12, 2.11, 2.09, 2.09, 2.09], "O234–H271": [0.98, 0.98, 1.11, 1.66, 2.26, 2.63, 3.02], "O236–H271": [2.41, 2.29, 1.42, 0.99, 0.96, 0.96, 0.96]}}, "r²SCAN": {"distance_along_it_angstrom": [0.0, 0.67, 1.48, 2.01, 2.58, 3.1, 3.62], "uncorrected_energy_eV": [0.0, 0.09, 0.48, -0.44, -0.98, -1.23, -1.32], "lengths_angstrom": {"Al167–O200": [2.03, 2.4, 2.65, 2.68, 2.68, 2.69, 2.7], "Al184–O200": [2.61, 2.27, 2.14, 2.12, 2.1, 2.1, 2.1], "O234–H271": [0.99, 0.98, 1.11, 1.67, 2.24, 2.68, 3.02], "O236–H271": [2.44, 2.32, 1.44, 1.0, 0.97, 0.97, 0.97]}}}, "hydrogen's_vibrations_in_r²SCAN": {"moving_atoms_with_all_others_held": ["H271"], "harmonic_modes_per_cm": {"start": [794, 1112, 3313], "top": ["809i", 1437, 1922], "end": [497, 955, 3615]}, "zero_point_energy_to_add_eV": {"barrier": {"H": -0.115, "D": -0.082}, "reverse_barrier": {"H": -0.106, "D": -0.075}, "reaction_energy": {"H": -0.009, "D": -0.007}}}, "rates": {"about": "Estimates as (kT/h) exp(−barrier/kT), with any zero-point term above, and with no entropy or tunnelling. They are for atoms that already lie as at that end, so the supply of a reactant isn't in them. A barrier under 0.15 eV has none, nor has a path with no top between its ends, or an end that is held or that lies over a dip. The isotope ratio is from the harmonic partition functions of the modes above. An error of 0.1 eV is a factor of 18 at 125 °C, and of 6 at 400 °C.", "forward at 125 °C": {"log10_per_second": {"HSE06": 7.9, "HISS": 7.7, "r²SCAN": 8.4}, "spread_in_decades": 0.7, "rate_over_that_with_D_for_every_moving_H": 2.9}, "forward at 400 °C": {"log10_per_second": {"HSE06": 10.2, "HISS": 10.0, "r²SCAN": 10.5}, "spread_in_decades": 0.5, "rate_over_that_with_D_for_every_moving_H": 2.1}, "reverse at 125 °C": {"log10_per_second": {"HSE06": -8.4, "HISS": -10.2, "r²SCAN": -8.3}, "spread_in_decades": 1.9, "rate_over_that_with_D_for_every_moving_H": 3.0}, "reverse at 400 °C": {"log10_per_second": {"HSE06": 0.5, "HISS": -0.5, "r²SCAN": 0.6}, "spread_in_decades": 1.1, "rate_over_that_with_D_for_every_moving_H": 2.2}}, "electrons_in_HSE06": {"gap of amorphous InGa₃Zn₂O₈, eV": 2.86, "start": {"iao_charges": {"H271": 0.41, "O234": -0.71, "O236": -0.93}}, "top": {"iao_charges": {"H271": 0.38, "O234": -0.78, "O236": -0.89}}, "end": {"iao_charges": {"H271": 0.39, "O234": -0.9, "O236": -0.77}}}, "ends_in_HSE06": {"start": [{"atom": "H271", "bonds_angstrom": {"O234": 0.981}}, {"atom": "O234", "bonds_angstrom": {"H271": 0.981, "Al167": 1.881, "Al150": 1.938, "Al158": 1.971}, "bond_angles_degrees": [92.4, 93.1, 98.4, 99.5, 130.3, 131.8]}, {"atom": "O236", "bonds_angstrom": {"Al158": 1.709, "Al151": 1.853, "Al150": 2.245}, "bond_angles_degrees": [86.7, 90.7, 176.9]}], "end": [{"atom": "H271", "bonds_angstrom": {"O236": 0.962}}, {"atom": "O234", "bonds_angstrom": {"Al167": 1.759, "Al158": 1.764, "Al150": 1.802}, "bond_angles_degrees": [110.6, 120.5, 128.6]}, {"atom": "O236", "bonds_angstrom": {"H271": 0.962, "Al158": 1.797, "Al151": 2.107}, "bond_angles_degrees": [92.2, 109.1, 147.5]}]}, "near_atoms_in_HSE06_angstrom": {"start": {"H271": [0.7, 0.02, -0.65], "O234": [0.66, 0.97, -0.39], "O236": [-1.17, -0.13, 0.86], "Al158": [0.13, 0.78, 1.5], "Al150": [-1.17, 1.13, -1.0], "O270": [-0.73, -0.38, -1.95], "Al174": [-0.3, -2.1, -1.53], "Al167": [2.26, 1.53, -1.2], "Al151": [-2.62, -1.03, 0.12], "O196": [1.45, -1.95, -1.32], "O267": [1.59, 0.22, 2.32], "O233": [-2.87, 0.51, -0.87], "O217": [-1.56, -2.45, -0.33], "O219": [-1.66, 2.55, 0.16], "O201": [2.86, 1.56, 0.45], "O249": [-0.41, 2.29, 2.32], "O213": [2.66, 0.22, -2.39], "O199": [-0.94, 2.7, -2.11], "O194": [0.07, -1.71, 3.54], "O220": [1.82, 3.08, -1.91], "O139": [-3.88, -0.57, 1.4], "O208": [-2.06, 0.31, 3.57], "O244": [-0.3, -3.97, 1.59], "Al160": [-0.93, -3.06, 2.98], "O200": [4.1, 2.2, -1.71], "Al184": [-4.68, 3.26, -2.56]}, "top, those over 0.1 Å from the start": {"H271": [0.0, 0.0, 0.0], "O234": [0.47, 0.98, -0.22], "O236": [-0.96, -0.4, 0.96], "Al158": [0.09, 0.79, 1.67], "Al150": [-1.17, 1.24, -1.14], "Al167": [2.02, 1.37, -1.08], "O233": [-2.76, 0.49, -0.78], "O213": [2.73, 0.24, -2.25], "O220": [1.85, 2.94, -1.9], "O200": [4.37, 2.33, -1.81], "Al184": [-4.8, 3.16, -2.49]}, "end, those over 0.1 Å from the start": {"H271": [-0.58, -1.27, 1.09], "O234": [0.47, 1.24, -0.23], "O236": [-1.03, -0.43, 1.2], "Al158": [0.2, 0.86, 1.48], "Al150": [-1.09, 1.25, -1.13], "O270": [-0.66, -0.31, -1.99], "Al174": [-0.25, -2.02, -1.55], "Al167": [1.99, 1.43, -1.08], "Al151": [-2.7, -1.08, 0.1], "O233": [-2.7, 0.49, -0.71], "O219": [-1.79, 2.6, 0.14], "O201": [2.95, 1.5, 0.37], "O249": [-0.52, 2.26, 2.31], "O213": [2.71, 0.28, -2.29], "O199": [-0.93, 2.79, -2.13], "O220": [1.88, 2.98, -1.95], "O139": [-3.85, -0.67, 1.44], "O200": [4.4, 2.36, -1.83], "Al184": [-4.8, 3.19, -2.52]}}, "run_times": ["r²SCAN relaxation in our DFT code (270 atoms): 85 s on 16 vCPUs (AMD EPYC).", "r²SCAN single point with a search for lower states in our DFT code, 4 runs (270 to 271 atoms): 137 to 213 s each on 16 vCPUs (AMD EPYC).", "sketches of the reaction's routes from a model of springs: 3 s on 2 vCPUs (AMD EPYC).", "searches for saddles and their ends with a learned potential, and not DFT (271 atoms): 21 s on one shared H100.", "r²SCAN single point in our DFT code, 3 runs (271 atoms): 53 to 61 s each on 16 vCPUs (AMD EPYC).", "r²SCAN relaxation of a reaction's end in our DFT code, 2 runs (271 atoms): 120 s each on 16 vCPUs (AMD EPYC).", "r²SCAN elastic band in our DFT code (271 atoms): 759 s on 16 vCPUs (AMD EPYC).", "HSE06 relaxation in our DFT code (270 atoms): 25 s on one H200.", "HSE06 single point with a search for lower states in our DFT code (270 atoms): 588 s on 32 vCPUs (AMD EPYC).", "HSE06 relaxation of a reaction's end in our DFT code (271 atoms): 17 s on one H200.", "HSE06 relaxation of a reaction's end in our DFT code (271 atoms): 16 s on one H100.", "HSE06 elastic band in our DFT code (271 atoms): 84 s on one H100.", "HSE06 single point with a search for lower states in our DFT code, 2 runs (271 atoms): 35 s each on one H200.", "HSE06 single point with a search for lower states in our DFT code (271 atoms): 42 s on one H100.", "HISS single point with a search for lower states in our DFT code (271 atoms): 56 s on one H100.", "HISS single point with a search for lower states in our DFT code (270 atoms): 559 s on 32 vCPUs (AMD EPYC).", "HISS single point with a search for lower states in our DFT code, 2 runs (271 atoms): 61 to 69 s each on one H200.", "r²SCAN displacements of hydrogen in our DFT code, 3 runs (271 atoms): 208 to 243 s each on 16 vCPUs (AMD EPYC)."]}